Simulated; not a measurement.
{"series": "A free film of a compound in the phase polar orthorhombic (Pca2₁) with (111) faces, 5 layers of cations thick, at its crystal's own lattice, with 1 × (F⁻ added on the polarisation's positive face and O replaced by F on its negative one) in the cell", "what_changes": "the compound", "about": "These values are gathered from the members' own records, and the series may have further members that aren't given here. A pair of members is compared in the methods that have both. The methods disagree on it if two put it in opposite orders, each by more than any stated margin, and it's otherwise too close to tell if one is within that margin. Signs are counted likewise. A percentage is null where the mean size is within the margin. Agreement between methods doesn't show that they're right.", "quantities": [{"quantity": "the mean surface energy of its two faces, against free HF and H2O at 0 K, in J/m²", "methods_and_checks": ["Single points, in VASP unless another code is named, on r²SCAN+rVV10 structures that the learned potential PET-MAD searched, at 0 K with static nuclei. One-shot HSE06 is HSE06's energy and levels on r²SCAN+rVV10's orbitals, without self-consistency. It hasn't been checked against measurements. A search with twice the effort, from another seed, found a lower form, by over 0.02 J/m², in 3 of 34 films with an ending or moved ions that keep their phase. The largest gain was 0.09 J/m², or 8% of their mean surface energy. The records give the forms so found, but a film with no such start may have missed as much."], "members": [{"member": "HfO2", "r²SCAN+rVV10": 1.12, "r²SCAN": 0.881, "PBEsol": 0.847, "LDA": 1.039, "one-shot HSE06": 0.786}, {"member": "ZrO2", "r²SCAN+rVV10": 0.997, "r²SCAN": 0.779, "PBEsol": 0.772, "LDA": 0.955, "one-shot HSE06": 0.727}, {"member": "Hf0.5Zr0.5O2", "r²SCAN+rVV10": 1.056, "r²SCAN": 0.829, "PBEsol": 0.81, "LDA": 0.997, "one-shot HSE06": 0.762}], "agreement": {"margin": 0.02, "all methods": {"on_each_member's_sign": {"agree": 3, "disagree": 0}, "on_each_pair's_order": {"agree": 3, "disagree": 0}}, "r²SCAN against r²SCAN+rVV10": {"on_each_member's_sign": {"agree": 3, "disagree": 0}, "on_each_pair's_order": {"agree": 3, "disagree": 0}, "mean_difference": -0.228, "mean_absolute_difference_as_percent_of_the_mean_size": 21.6, "mean_absolute_difference_in_changes_between_members_as_percent_of_their_mean_size": 17.1}, "PBEsol against r²SCAN+rVV10": {"on_each_member's_sign": {"agree": 3, "disagree": 0}, "on_each_pair's_order": {"agree": 3, "disagree": 0}, "mean_difference": -0.248, "mean_absolute_difference_as_percent_of_the_mean_size": 23.4, "mean_absolute_difference_in_changes_between_members_as_percent_of_their_mean_size": 39.0}, "LDA against r²SCAN+rVV10": {"on_each_member's_sign": {"agree": 3, "disagree": 0}, "on_each_pair's_order": {"agree": 3, "disagree": 0}, "mean_difference": -0.0607, "mean_absolute_difference_as_percent_of_the_mean_size": 5.7, "mean_absolute_difference_in_changes_between_members_as_percent_of_their_mean_size": 31.7}, "one-shot HSE06 against r²SCAN+rVV10": {"on_each_member's_sign": {"agree": 3, "disagree": 0}, "on_each_pair's_order": {"agree": 3, "disagree": 0}, "mean_difference": -0.299, "mean_absolute_difference_as_percent_of_the_mean_size": 28.3, "mean_absolute_difference_in_changes_between_members_as_percent_of_their_mean_size": 52.0}}}, {"quantity": "the film's energy over the compound's usual crystal, against free HF and H2O at 0 K, in meV per cation", "methods_and_checks": ["Single points, in VASP unless another code is named, on r²SCAN+rVV10 structures that the learned potential PET-MAD searched, at 0 K with static nuclei. One-shot HSE06 is HSE06's energy and levels on r²SCAN+rVV10's orbitals, without self-consistency. It hasn't been checked against measurements. A search with twice the effort, from another seed, found a lower form, by over 0.02 J/m², in 3 of 34 films with an ending or moved ions that keep their phase. The largest gain was 0.09 J/m², or 8% of their mean surface energy. The records give the forms so found, but a film with no such start may have missed as much."], "members": [{"member": "HfO2", "r²SCAN+rVV10": 358.9, "r²SCAN": 308.6, "PBEsol": 297.4, "LDA": 339.8, "one-shot HSE06": 292.3}, {"member": "ZrO2", "r²SCAN+rVV10": 319.5, "r²SCAN": 272.6, "PBEsol": 272.7, "LDA": 313.0, "one-shot HSE06": 269.9}, {"member": "Hf0.5Zr0.5O2", "r²SCAN+rVV10": 337.9, "r²SCAN": 289.5, "PBEsol": 284.6, "LDA": 325.9, "one-shot HSE06": 281.9}], "agreement": {"margin": 3.0, "all methods": {"on_each_member's_sign": {"agree": 3, "disagree": 0}, "on_each_pair's_order": {"agree": 3, "disagree": 0}}, "r²SCAN against r²SCAN+rVV10": {"on_each_member's_sign": {"agree": 3, "disagree": 0}, "on_each_pair's_order": {"agree": 3, "disagree": 0}, "mean_difference": -48.5, "mean_absolute_difference_as_percent_of_the_mean_size": 14.3, "mean_absolute_difference_in_changes_between_members_as_percent_of_their_mean_size": 8.6}, "PBEsol against r²SCAN+rVV10": {"on_each_member's_sign": {"agree": 3, "disagree": 0}, "on_each_pair's_order": {"agree": 3, "disagree": 0}, "mean_difference": -53.9, "mean_absolute_difference_as_percent_of_the_mean_size": 15.9, "mean_absolute_difference_in_changes_between_members_as_percent_of_their_mean_size": 37.3}, "LDA against r²SCAN+rVV10": {"on_each_member's_sign": {"agree": 3, "disagree": 0}, "on_each_pair's_order": {"agree": 3, "disagree": 0}, "mean_difference": -12.5, "mean_absolute_difference_as_percent_of_the_mean_size": 3.7, "mean_absolute_difference_in_changes_between_members_as_percent_of_their_mean_size": 32.0}, "one-shot HSE06 against r²SCAN+rVV10": {"on_each_member's_sign": {"agree": 3, "disagree": 0}, "on_each_pair's_order": {"agree": 3, "disagree": 0}, "mean_difference": -57.4, "mean_absolute_difference_as_percent_of_the_mean_size": 16.9, "mean_absolute_difference_in_changes_between_members_as_percent_of_their_mean_size": 43.1}}}, {"quantity": "the film's gap, in eV", "methods_and_checks": ["Single points, in VASP unless another code is named, on r²SCAN+rVV10 structures that the learned potential PET-MAD searched, at 0 K with static nuclei. One-shot HSE06 is HSE06's energy and levels on r²SCAN+rVV10's orbitals, without self-consistency. The crystals' ionisation energies in HSE06, one-shot or self-consistent, against 9 from photoemission on oxides and GaN: 7% off on average (our mark is 10%), and 3 are too large in size; the changes between them are 71% off (mark 50%), and 24 of 27 go the right way. This missed our marks. A search with twice the effort, from another seed, found a lower form, by over 0.02 J/m², in 3 of 34 films with an ending or moved ions that keep their phase. The largest gain was 0.09 J/m², or 8% of their mean surface energy. The records give the forms so found, but a film with no such start may have missed as much. One-shot gaps are wider than self-consistent ones by 10% in TiO2, 32% in CeO2, and within 5% of them in our other compounds that had both."], "members": [{"member": "HfO2", "r²SCAN+rVV10": 4.67, "one-shot HSE06": 5.92}, {"member": "ZrO2", "r²SCAN+rVV10": 4.26, "one-shot HSE06": 5.48}, {"member": "Hf0.5Zr0.5O2", "r²SCAN+rVV10": 4.3, "one-shot HSE06": 5.54}], "agreement": {"margin": 0.05, "one-shot HSE06 against r²SCAN+rVV10": {"on_each_member's_sign": {"agree": 3, "disagree": 0}, "on_each_pair's_order": {"agree": 2, "disagree": 0, "too_close_to_tell": 1}, "mean_difference": 1.24, "mean_absolute_difference_as_percent_of_the_mean_size": 28.0, "mean_absolute_difference_in_changes_between_members_as_percent_of_their_mean_size": 7.3}}}, {"quantity": "the crystal's ionisation energy through the film's faces, as their mean, in eV", "methods_and_checks": ["Single points, in VASP unless another code is named, on r²SCAN+rVV10 structures that the learned potential PET-MAD searched, at 0 K with static nuclei. One-shot HSE06 is HSE06's energy and levels on r²SCAN+rVV10's orbitals, without self-consistency. The crystals' ionisation energies in HSE06, one-shot or self-consistent, against 9 from photoemission on oxides and GaN: 7% off on average (our mark is 10%), and 3 are too large in size; the changes between them are 71% off (mark 50%), and 24 of 27 go the right way. This missed our marks. A search with twice the effort, from another seed, found a lower form, by over 0.02 J/m², in 3 of 34 films with an ending or moved ions that keep their phase. The largest gain was 0.09 J/m², or 8% of their mean surface energy. The records give the forms so found, but a film with no such start may have missed as much. One-shot gaps are wider than self-consistent ones by 10% in TiO2, 32% in CeO2, and within 5% of them in our other compounds that had both."], "members": [{"member": "HfO2", "r²SCAN+rVV10": 7.61, "one-shot HSE06": 8.36}, {"member": "ZrO2", "r²SCAN+rVV10": 7.36, "one-shot HSE06": 8.11}, {"member": "Hf0.5Zr0.5O2", "r²SCAN+rVV10": 7.43, "one-shot HSE06": 8.18}], "agreement": {"margin": 0.05, "one-shot HSE06 against r²SCAN+rVV10": {"on_each_member's_sign": {"agree": 3, "disagree": 0}, "on_each_pair's_order": {"agree": 3, "disagree": 0}, "mean_difference": 0.75, "mean_absolute_difference_as_percent_of_the_mean_size": 10.0, "mean_absolute_difference_in_changes_between_members_as_percent_of_their_mean_size": 0.0}}}, {"quantity": "the energy of the change from the bare film, against free HF and H2O at 0 K, in eV for each pair of charges", "methods_and_checks": ["Single points, in VASP unless another code is named, on r²SCAN+rVV10 structures that the learned potential PET-MAD searched, at 0 K with static nuclei. One-shot HSE06 is HSE06's energy and levels on r²SCAN+rVV10's orbitals, without self-consistency. It hasn't been checked against measurements. A search with twice the effort, from another seed, found a lower form, by over 0.02 J/m², in 3 of 34 films with an ending or moved ions that keep their phase. The largest gain was 0.09 J/m², or 8% of their mean surface energy. The records give the forms so found, but a film with no such start may have missed as much."], "members": [{"member": "HfO2", "r²SCAN+rVV10": -3.603, "r²SCAN": -3.481, "PBEsol": -3.225, "LDA": -3.532, "one-shot HSE06": -3.199}, {"member": "ZrO2", "r²SCAN+rVV10": -3.382, "r²SCAN": -3.25, "PBEsol": -2.966, "LDA": -3.304, "one-shot HSE06": -2.962}, {"member": "Hf0.5Zr0.5O2", "r²SCAN+rVV10": -3.433, "r²SCAN": -3.312, "PBEsol": -3.062, "LDA": -3.359, "one-shot HSE06": -3.023}], "agreement": {"margin": 0.03, "all methods": {"on_each_member's_sign": {"agree": 3, "disagree": 0}, "on_each_pair's_order": {"agree": 3, "disagree": 0}}, "r²SCAN against r²SCAN+rVV10": {"on_each_member's_sign": {"agree": 3, "disagree": 0}, "on_each_pair's_order": {"agree": 3, "disagree": 0}, "mean_difference": 0.125, "mean_absolute_difference_as_percent_of_the_mean_size": 3.6, "mean_absolute_difference_in_changes_between_members_as_percent_of_their_mean_size": 5.0}, "PBEsol against r²SCAN+rVV10": {"on_each_member's_sign": {"agree": 3, "disagree": 0}, "on_each_pair's_order": {"agree": 3, "disagree": 0}, "mean_difference": 0.388, "mean_absolute_difference_as_percent_of_the_mean_size": 11.2, "mean_absolute_difference_in_changes_between_members_as_percent_of_their_mean_size": 20.4}, "LDA against r²SCAN+rVV10": {"on_each_member's_sign": {"agree": 3, "disagree": 0}, "on_each_pair's_order": {"agree": 3, "disagree": 0}, "mean_difference": 0.0743, "mean_absolute_difference_as_percent_of_the_mean_size": 2.1, "mean_absolute_difference_in_changes_between_members_as_percent_of_their_mean_size": 3.2}, "one-shot HSE06 against r²SCAN+rVV10": {"on_each_member's_sign": {"agree": 3, "disagree": 0}, "on_each_pair's_order": {"agree": 3, "disagree": 0}, "mean_difference": 0.411, "mean_absolute_difference_as_percent_of_the_mean_size": 11.8, "mean_absolute_difference_in_changes_between_members_as_percent_of_their_mean_size": 7.2}}}, {"quantity": "the mean surface stress, in N/m", "methods_and_checks": ["Single points, in VASP unless another code is named, on r²SCAN+rVV10 structures that the learned potential PET-MAD searched, at 0 K with static nuclei. One-shot HSE06 is HSE06's energy and levels on r²SCAN+rVV10's orbitals, without self-consistency. It hasn't been checked against measurements. A search with twice the effort, from another seed, found a lower form, by over 0.02 J/m², in 3 of 34 films with an ending or moved ions that keep their phase. The largest gain was 0.09 J/m², or 8% of their mean surface energy. The records give the forms so found, but a film with no such start may have missed as much."], "members": [{"member": "HfO2", "r²SCAN+rVV10": 3.75}, {"member": "ZrO2", "r²SCAN+rVV10": 3.65}, {"member": "Hf0.5Zr0.5O2", "r²SCAN+rVV10": 3.88}]}, {"quantity": "the vacuum's level beside the polarisation's negative face, over that beside its positive one, in eV", "methods_and_checks": ["Single points, in VASP unless another code is named, on r²SCAN+rVV10 structures that the learned potential PET-MAD searched, at 0 K with static nuclei. One-shot HSE06 is HSE06's energy and levels on r²SCAN+rVV10's orbitals, without self-consistency. It hasn't been checked against measurements. A search with twice the effort, from another seed, found a lower form, by over 0.02 J/m², in 3 of 34 films with an ending or moved ions that keep their phase. The largest gain was 0.09 J/m², or 8% of their mean surface energy. The records give the forms so found, but a film with no such start may have missed as much."], "members": [{"member": "HfO2", "r²SCAN+rVV10": -0.65, "r²SCAN": -0.66, "PBEsol": -0.59, "LDA": -0.57}, {"member": "ZrO2", "LDA": -0.3}, {"member": "Hf0.5Zr0.5O2", "r²SCAN+rVV10": -0.49, "r²SCAN": -0.5, "PBEsol": -0.44, "LDA": -0.42}]}, {"quantity": "the polar shift in the film's middle, as a percentage of the crystal's", "methods_and_checks": ["Single points, in VASP unless another code is named, on r²SCAN+rVV10 structures that the learned potential PET-MAD searched, at 0 K with static nuclei. One-shot HSE06 is HSE06's energy and levels on r²SCAN+rVV10's orbitals, without self-consistency. It hasn't been checked against measurements. A search with twice the effort, from another seed, found a lower form, by over 0.02 J/m², in 3 of 34 films with an ending or moved ions that keep their phase. The largest gain was 0.09 J/m², or 8% of their mean surface energy. The records give the forms so found, but a film with no such start may have missed as much."], "members": [{"member": "HfO2", "r²SCAN+rVV10": 103.0}, {"member": "ZrO2", "r²SCAN+rVV10": 103.0}, {"member": "Hf0.5Zr0.5O2", "r²SCAN+rVV10": 104.0}]}]}